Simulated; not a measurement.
{"formula": "C7H5BF2O3", "space_group": "P2_1/c", "property": "electric field gradients and quadrupole couplings", "method": {"name": "r²SCAN+rVV10", "program": "dft", "known_error": "In our tests on 74 crystals, 83 quadrupole couplings of various elements lay typically 10% from the measured ones, and within 25% four times in five, though small ones can be far off."}, "notes": ["The gradients are for atoms at rest. Vzz is the tensor's principal value of largest size. A coupling is the size of eQVzz/h, for the isotope's tabulated quadrupole moment Q (Stone, IAEA, INDC(NDS)-0833, 2021). A site's number counts its element's sites in the structure's order.", "Our tests had no ²H. Where water or a CH₃, NH₃ or NH₄ group turns, a measured coupling is an average, and can be far smaller.", "The remaining notes are on the crystal's structure and ground state.", "In a crystal of molecules, the gap in r²SCAN+rVV10 was typically 35 to 45% narrower than by G₀W₀ in our tests."], "caution": "Some of these results are doubtful; see the notes after them.", "structure": {"cell": {"a": 7.541, "b": 9.761, "c": 9.545, "beta": 92.34}, "sites": [["C", "4e", 0.1482, 0.1432, 0.3707], ["C", "4e", 0.1513, 0.002, 0.3739], ["C", "4e", 0.2364, 0.2197, 0.4768], ["C", "4e", 0.2368, 0.1308, 0.9737], ["C", "4e", 0.2406, 0.5705, 0.9831], ["C", "4e", 0.3272, 0.1487, 0.5842], ["C", "4e", 0.3287, 0.0067, 0.5862], ["H", "4e", 0.0768, 0.1982, 0.2874], ["H", "4e", 0.0816, 0.5554, 0.7916], ["H", "4e", 0.1869, 0.6044, 0.3699], ["H", "4e", 0.2687, 0.7346, 0.6905], ["H", "4e", 0.3062, 0.0765, 0.0611], ["B", "4e", 0.2352, 0.7322, 0.9851], ["O", "4e", 0.1631, 0.066, 0.8781], ["O", "4e", 0.1944, 0.7053, 0.36], ["O", "4e", 0.266, 0.6884, 0.5998], ["F", "4e", 0.4184, 0.216, 0.6854], ["F", "4e", 0.4242, 0.5539, 0.1903]], "relaxed_in": "r²SCAN+rVV10", "starting_structure": "a measured one from the Crystallography Open Database"}, "values": {"sites": {"C1": {"Vzz_1e21_V_per_m2": 3.17, "asymmetry": 0.29}, "C2": {"Vzz_1e21_V_per_m2": 3.2, "asymmetry": 0.24}, "C3": {"Vzz_1e21_V_per_m2": 1.89, "asymmetry": 0.42}, "C4": {"Vzz_1e21_V_per_m2": 5.32, "asymmetry": 0.32}, "C5": {"Vzz_1e21_V_per_m2": 3.42, "asymmetry": 0.59}, "C6": {"Vzz_1e21_V_per_m2": -4.01, "asymmetry": 0.93}, "C7": {"Vzz_1e21_V_per_m2": 3.95, "asymmetry": 0.97}, "H1": {"Vzz_1e21_V_per_m2": 2.79, "asymmetry": 0.05, "isotope": "2H", "quadrupole_coupling_size_MHz": 0.193, "highest_NQR_line_MHz": 0.147}, "H2": {"Vzz_1e21_V_per_m2": 2.78, "asymmetry": 0.07, "isotope": "2H", "quadrupole_coupling_size_MHz": 0.192, "highest_NQR_line_MHz": 0.148}, "H3": {"Vzz_1e21_V_per_m2": 3.0, "asymmetry": 0.08, "isotope": "2H", "quadrupole_coupling_size_MHz": 0.208, "highest_NQR_line_MHz": 0.16}, "H4": {"Vzz_1e21_V_per_m2": 3.59, "asymmetry": 0.08, "isotope": "2H", "quadrupole_coupling_size_MHz": 0.248, "highest_NQR_line_MHz": 0.191}, "H5": {"Vzz_1e21_V_per_m2": 2.45, "asymmetry": 0.03, "isotope": "2H", "quadrupole_coupling_size_MHz": 0.169, "highest_NQR_line_MHz": 0.128}, "B": {"Vzz_1e21_V_per_m2": 2.96, "asymmetry": 0.15, "Vzz_axis": "at 89° to its shortest bond (to O)", "isotope": "11B", "quadrupole_coupling_size_MHz": 2.9, "highest_NQR_line_MHz": 1.46}, "O1": {"Vzz_1e21_V_per_m2": -17.1, "asymmetry": 0.23, "isotope": "17O", "quadrupole_coupling_size_MHz": 10.6, "highest_NQR_line_MHz": 3.14}, "O2": {"Vzz_1e21_V_per_m2": 9.39, "asymmetry": 0.24, "isotope": "17O", "quadrupole_coupling_size_MHz": 5.81, "highest_NQR_line_MHz": 1.72}, "O3": {"Vzz_1e21_V_per_m2": 10.4, "asymmetry": 0.26, "isotope": "17O", "quadrupole_coupling_size_MHz": 6.42, "highest_NQR_line_MHz": 1.9}, "F1": {"Vzz_1e21_V_per_m2": 27.8, "asymmetry": 0.19}, "F2": {"Vzz_1e21_V_per_m2": 27.8, "asymmetry": 0.18}}}, "ground_state": {"method": "r²SCAN+rVV10", "program": "dft", "energy_above_hull_meV_per_atom": 339, "magnetic_order": "none"}, "notes_on_the_results": {"notes": ["By Löwdin's projections, B's p orbital along the axis of Vzz holds 0.49 electrons, and the two across it 0.65 each on average. These counts move charge from anions to cations, so they compare only between sites with like neighbours, and to about 0.03 electron. In our tests an imbalance of under 0.2 electron followed the gradient poorly.", "Where the asymmetry is near 1, Vzz's sign and axis say little.", "The remaining notes are on the crystal's structure and ground state.", "Its volume ends 8% smaller than in the measured structure from which it began. The calculation leaves out thermal and zero-point expansion."]}, "run_times": {"this_property": ["r²SCAN+rVV10 single point with electric field gradients (72 atoms, 60 k-points): 18 s on 16 vCPUs (Intel Xeon).", "r²SCAN+rVV10 single point (72 atoms, 60 k-points): 60 s on 16 vCPUs (Intel Xeon).", "Together these used 21 vCPU-minutes."]}}